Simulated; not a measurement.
{"formula": "C21H16O3", "space_group": "P2_1", "property": "refractive index and optical absorption", "method": {"name": "r²SCAN+rVV10 by independent particles, moved to HSE06's gap, without excitons, local fields, phonons or spin–orbit coupling", "program": "dft", "known_error": "In our tests on three crystals of molecules or rare-gas atoms the refractive index was 6 to 9% too high, partly because their relaxed cells are denser than the measured ones."}, "notes": ["The onsets rest on HSE06's gap, which is too narrow in such crystals, and leave out excitons, which lower a real edge and so take back much of that error, or reverse it. In our two tests, that gap lay 0.3 and 0.4 eV above the measured edge of absorption.", "The remaining notes are on the crystal's structure and ground state.", "In a crystal of molecules, the gap in r²SCAN+rVV10 was typically 35 to 45% narrower than by G₀W₀ in our tests."], "structure": {"cell": {"a": 5.618, "b": 10.519, "c": 12.014, "beta": 94.48}, "sites": [["C", "2a", 0.0009, 0, 0.0858], ["C", "2a", 0.0115, 0.8333, 0.297], ["C", "2a", 0.0198, 0.1028, 0.1742], ["C", "2a", 0.0252, 0.7608, 0.3921], ["C", "2a", 0.0718, 0.057, 0.9743], ["C", "2a", 0.0744, 0.3127, 0.3178], ["C", "2a", 0.1377, 0.794, 0.7474], ["C", "2a", 0.165, 0.6903, 0.8186], ["C", "2a", 0.1626, 0.8832, 0.1065], ["C", "2a", 0.1783, 0.8163, 0.2156], ["C", "2a", 0.2099, 0.6701, 0.4131], ["C", "2a", 0.227, 0.5916, 0.5091], ["C", "2a", 0.2318, 0.1215, 0.2409], ["C", "2a", 0.2514, 0.4481, 0.9475], ["C", "2a", 0.2518, 0.4287, 0.073], ["C", "2a", 0.2586, 0.2252, 0.3126], ["C", "2a", 0.3615, 0.7294, 0.2347], ["C", "2a", 0.3841, 0.6568, 0.3333], ["C", "2a", 0.411, 0.5056, 0.5256], ["C", "2a", 0.4141, 0.9946, 0.5519], ["C", "2a", 0.4276, 0.0685, 0.6464], ["H", "2a", 0.1071, 0.2712, 0.5475], ["H", "2a", 0.0979, 0.3956, 0.3712], ["H", "2a", 0.1309, 0.4022, 0.7172], ["H", "2a", 0.0933, 0.6004, 0.5691], ["H", "2a", 0.1959, 0.3334, 0.0948], ["H", "2a", 0.2827, 0.8614, 0.7454], ["H", "2a", 0.2888, 0.3591, 0.9062], ["H", "2a", 0.3288, 0.6824, 0.8718], ["H", "2a", 0.2698, 0.927, 0.5361], ["H", "2a", 0.2942, 0.062, 0.7068], ["H", "2a", 0.3791, 0.0555, 0.2362], ["H", "2a", 0.3869, 0.5174, 0.9295], ["H", "2a", 0.425, 0.238, 0.3634], ["H", "2a", 0.423, 0.4518, 0.117], ["H", "2a", 0.4247, 0.4453, 0.5991], ["H", "2a", 0.4867, 0.7143, 0.1716], ["O", "2a", 0.0775, 0.5178, 0.1104], ["O", "2a", 0.2367, 0.1278, 0.9619], ["O", "2a", 0.2677, 0.8419, 0.029]], "relaxed_in": "r²SCAN+rVV10", "starting_structure": "a measured one from the Crystallography Open Database"}, "values": {"refractive_index_at_long_wavelengths": 1.87, "electronic_permittivity": 3.48, "refractive_index_at_589_nm": 1.94, "refractive_index_at_589_nm_by_polarisation": {"at 18° from a": 1.91, "along b": 1.93, "at 22° from c": 1.98}, "birefringence_at_long_wavelengths": 0.054, "birefringence_at_589_nm": 0.076, "abbe_number": 14, "onset_of_direct_absorption_at_1_per_μm_eV": 3.52, "onset_above_band_gap_eV": 0.0, "onset_of_direct_absorption_at_10_per_μm_eV": 3.6, "direct_absorption_at_589_nm_per_μm": 0, "efficiency_of_an_ideal_solar_cell_0.5_μm_thick_by_direct_absorption_percent": 1.1}, "ground_state": {"method": "r²SCAN+rVV10", "program": "dft", "energy_above_hull_meV_per_atom": 189, "magnetic_order": "none"}, "notes_on_the_results": {"notes": ["Every transition is moved up by 0.69 eV, which makes the least direct gap 3.52 eV, as in HSE06. That is also its band gap.", "The transition across r²SCAN+rVV10's least direct gap, at Γ, is weak: its Kane energy 2|p|²/m is 0.30 eV, as a mean over polarisations. The first transition at that point whose mean Kane energy is 1 eV or more lies 0.82 eV higher. But absorption is strong just above that gap, so the transition across the least direct gap doesn't describe the edge.", "Some polarisation reaches 1 per μm at 3.52 eV, and at 3.63 eV all of them do, a spread of 0.11 eV. The first polarisation lies perpendicular to the bc plane and the last at 5° from c, 84° apart.", "Up to 11 eV, the mean ε₂, smoothed by 0.1 eV, has peaks of 2.2 at 3.7 eV, 4.4 at 4.5 eV, 4.5 at 5.7 eV and 1.6 at 7.6 eV."]}, "run_times": {"this_property": ["HSE06 single point with band energies (80 atoms, 16 k-points, bands at 4 k-points): 62 s on 32 vCPUs (Intel Xeon).", "r²SCAN+rVV10 single point with independent-particle optics (80 atoms, 30 k-points, 298 bands, k·p interpolation between the k-points): 72 s on 16 vCPUs (AMD EPYC).", "r²SCAN+rVV10 single point with independent-particle optics (80 atoms, 30 k-points, 1 k-point for the optics, 108 empty bands): 42 s on 16 vCPUs (AMD EPYC).", "Together these used 63 vCPU-minutes."]}}